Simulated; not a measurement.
{"material": "WSi₂ on InAs(001)", "family": "semiconductors under one contact", "design": {"semiconductor": "InAs", "face": "(001)", "contact": "WSi2"}, "name": "WSi₂ on InAs(001)", "semiconductor": "InAs", "semiconductor_face": "(001)", "contact": "WSi2", "contact_structure": "MoSi₂ type", "contact_space_group": "I4/mmm", "spin": "none, so any magnetic order is left out", "terminating_element": null, "segregated_element": null, "method": "Periodic cells of alternating semiconductor and contact, each with two interfaces and its own orientation of the contact, which takes the strain. The learned potential PET-MAD chose each cell's endings and arrangement. Our DFT code then relaxed all but the semiconductor's middle in r²SCAN (PAW, 480 eV). A barrier joins r²SCAN's Fermi level to the bulk's HSE06 band edges through the electrostatic potential in that middle, with spin–orbit coupling in the valence edge. It and the interface energy are means of the cell's two interfaces. The interface energy is against the bulk semiconductor and the strained contact, whose strain energy is the learned potential's, at the chemical potentials given, which are in the middle of any range that is left free, and against the pure element for any added atoms. That with no reservoir has each cell at the potentials that favour it least, of those that the two crystals allow. A relaxation has settled once its forces are under 0.12 eV/Å and the next step promises under 0.03 eV, or once they are under 0.35 eV/Å and two steps have gained under 0.03 eV.", "check_against_measurements": {"summary": "The calculated electron barriers were compared with 84 published values, for cleanly laid metals and a few silicides on 16 semiconductors, and their difference between two semiconductors under one contact was 0.42 eV off (root mean square), or 0.38 eV without two partly finished cases. Diamond, SiC, GaN and ZnO were then set aside, as their barriers had been 0.6 to 1.2 eV off in separate checks of changing the contact, and on the other eleven it was 0.30 eV off, against 0.58 eV for predicting none, with barriers that were 0.16 eV too low on average, and nearly 0.4 eV on ZnS, ZnTe and CdTe. The difference between two contacts on one III–V crystal was worse than predicting none, and so was that between two nitrides or other such compounds on Si or Ge. On Ge, counting a later comparison, six of the seven contacts that were calculated under 0.35 eV measure 0.49 to 0.60. The ordered alloys, InAs, GaSb, AlSb, AlP, BP, BAs, BeTe, CdSe, the polar faces of CdS, compound contacts on any of these but Si and Ge, hole barriers, interface energies and the effect of changing the face are unchecked.", "properties": {"electron barrier": {"bar": "missed, with an error in a change of 0.42 eV, against a bar of 0.40 and 1.50 for predicting no change, once two partly finished cases are counted", "least_change_taken_as_resolved": "0.45 eV"}}, "failed": {"a barrier's change between two contacts on one III–V crystal": "an error in a change of 0.22 eV, against a bar of 0.40 and 0.17 for predicting no change", "a barrier's change between two nitrides or other such compounds on Si or Ge": "an error in a change of 0.36 eV, against a bar of 0.40 and 0.26 for predicting no change"}}, "notes": ["with one cell, the barrier is that of the arrangement found, and another search could give a different one", "arsenic's chemical potential is against its layers as r²SCAN relaxed them, which lie much further apart than in grey arsenic", "every interface is clean and at 0 K; the search lets the outer 3 to 4 Å of each crystal mix, which for a reactive metal can take up most or all of the contact, as that may be only 11 Å thick", "the search is short and can miss the lowest arrangement, and the barriers have no image lowering or band bending", "the k-mesh is shifted to leave out the zone's centre, so states at a band's very edge aren't sampled; a negative barrier means that the Fermi level lies in the band, and its size is rough", "VASP supplied the band edges' small steps from the k-mesh to the true extrema, and the spin–orbit shift"], "caution": "Some of these results are doubtful; see the notes after them.", "electron_barrier_eV": -0.28, "hole_barrier_eV": 0.53, "hse06_band_gap_eV": 0.25, "interface_energy_J_per_m2": 2.16, "interface_energy_with_no_reservoir_J_per_m2": 2.28, "values_are": "means over the cells", "cells_without_a_result": 0, "barrier_standard_error_eV": 0.14, "barrier_standard_error_is": "from the 0.14 eV by which such a contact's cells usually scatter", "chemical_potentials_against_the_elements_eV": {"In": -0.39, "As": -0.39, "W": -0.47, "Si": -0.23}, "cells": [{"contact_face": "(001)", "contact_strains_percent": [0.2, 0.2], "area_angstrom2": 93.3, "formula": "As42In40Si69W36", "electron_barrier_eV": -0.28, "hole_barrier_eV": 0.53, "interface_energy_J_per_m2": 2.16, "k_mesh": [4, 4, 1], "largest_force_eV_per_angstrom": 0.112, "relaxation_settled": true, "thickest_mixed_layer_angstrom": 0.0, "contact_atoms": 105, "contact_atoms_over_3.6_angstrom_from_the_semiconductors": 73, "structure_from_the_learned_potential": {"lattice_angstrom": [[4.319, 8.638, 0.0], [-8.638, 4.319, 0.0], [-4.902, -2.29, 40.82]], "species": ["Si", "Si", "Si", "Si", "Si", "Si", "Si", "Si", "Si", "W", "W", "W", "W", "W", "W", "W", "W", "W", "Si", "Si", "Si", "Si", "Si", "Si", "Si", "As", "As", "As", "As", "In", "In", "In", "In", "In", "As", "As", "As", "As", "As", "In", "In", "In", "In", "In", "As", "As", "As", "As", "As", "In", "In", "In", "In", "In", "As", "As", "As", "As", "As", "In", "In", "In", "In", "In", "As", "As", "As", "As", "As", "In", "In", "In", "In", "In", "As", "As", "As", "As", "As", "In", "In", "In", "In", "In", "As", "As", "As", "As", "As", "In", "In", "In", "In", "In", "As", "As", "As", "As", "As", "In", "In", "In", "In", "In", "As", "As", "As", "Si", "Si", "Si", "Si", "Si", "Si", "Si", "Si", "W", "W", "W", "W", "W", "W", "W", "W", "W", "Si", "Si", "Si", "Si", "Si", "Si", "Si", "Si", "Si", "Si", "Si", "Si", "Si", "Si", "Si", "Si", "Si", "Si", "W", "W", "W", "W", "W", "W", "W", "W", "W", "Si", "Si", "Si", "Si", "Si", "Si", "Si", "Si", "Si", "Si", "Si", "Si", "Si", "Si", "Si", "Si", "Si", "Si", "W", "W", "W", "W", "W", "W", "W", "W", "W", "Si", "Si", "Si", "Si", "Si", "Si", "Si", "Si", "Si"], "cartesian_positions_angstrom": [[-4.249, 9.433, -16.658], [0.05, 3.67, -16.655], [-7.136, 3.677, -16.648], [-4.256, 2.231, -16.639], [-1.385, 0.786, -16.642], [-2.823, 5.108, -16.64], [-1.374, 7.989, -16.63], [-5.708, 6.542, -16.627], [1.51, 6.554, -16.621], [-2.085, 10.139, -15.41], [-2.112, 2.963, -15.399], [-6.421, 8.708, -15.387], [-3.524, 7.271, -15.381], [-0.683, 5.831, -15.373], [0.768, 8.705, -15.357], [-4.966, 4.399, -15.348], [0.755, 1.517, -15.344], [-4.964, 11.581, -15.336], [-7.091, 3.701, -14.152], [-4.285, 9.335, -14.148], [-1.436, 0.774, -14.133], [0.094, 3.753, -14.134], [-4.26, 2.219, -14.058], [-5.685, 6.585, -14.051], [1.454, 6.502, -14.027], [-2.827, 5.168, -13.916], [-1.364, 7.969, -13.893], [0.102, 1.992, -12.59], [-4.162, 11.07, -12.58], [-2.658, 2.177, -11.48], [-1.56, 10.758, -11.425], [1.973, 6.535, -11.412], [-5.939, 6.484, -11.349], [-2.971, 6.413, -11.308], [-2.138, 8.596, -9.986], [-2.186, 4.279, -9.934], [2.171, 4.351, -9.948], [-6.359, 4.29, -9.92], [2.055, 8.679, -9.924], [-8.628, 4.327, -8.487], [-4.295, 8.725, -8.403], [0.004, 4.26, -8.424], [-0.049, 8.571, -8.339], [-4.283, 4.302, -8.296], [-0.005, 10.755, -6.849], [-4.309, 6.525, -6.888], [-4.317, 10.852, -6.886], [0.003, 2.124, -6.901], [-0.004, 6.407, -6.874], [2.16, 6.478, -5.344], [-2.16, 2.16, -5.344], [-2.16, 6.478, -5.344], [-2.16, 10.797, -5.344], [-6.478, 6.478, -5.344], [2.16, 8.638, -3.818], [-2.16, 4.319, -3.818], [-2.16, 8.638, -3.818], [-6.478, 4.319, -3.818], [2.16, 4.319, -3.818], [-4.319, 8.638, -2.29], [0.0, 0.0, -2.29], [0.0, 4.319, -2.29], [0.0, 8.638, -2.29], [-4.319, 4.319, -2.29], [-4.319, 10.797, -0.764], [0.0, 2.16, -0.764], [0.0, 6.478, -0.764], [-4.319, 2.16, -0.764], [-4.319, 6.478, -0.764], [-2.16, 6.478, 0.764], [-2.16, 10.797, 0.764], [-6.478, 6.478, 0.764], [2.16, 6.478, 0.764], [-2.16, 2.16, 0.764], [-2.16, 8.638, 2.29], [-6.478, 4.319, 2.29], [2.16, 4.319, 2.29], [2.16, 8.638, 2.29], [-2.16, 4.319, 2.29], [0.0, 4.319, 3.818], [0.0, 8.638, 3.818], [-4.319, 4.319, 3.818], [-4.319, 8.638, 3.818], [4.319, 8.638, 3.818], [0.0, 6.478, 5.344], [-4.319, 2.16, 5.344], [-4.319, 6.478, 5.344], [-4.319, 10.797, 5.344], [0.0, 2.16, 5.344], [-6.501, 6.558, 6.84], [2.194, 6.455, 6.867], [-2.174, 2.152, 6.863], [-2.164, 6.431, 6.802], [-2.152, 10.79, 6.898], [-6.402, 4.416, 8.365], [2.211, 8.627, 8.401], [-2.173, 4.325, 8.404], [-2.177, 8.53, 8.381], [2.074, 4.339, 8.509], [0.024, 8.098, 9.8], [0.09, 0.18, 9.847], [-4.352, 8.036, 9.894], [-0.129, 5.026, 9.934], [-4.281, 4.798, 9.945], [-3.934, 10.641, 11.011], [-0.049, 10.664, 11.028], [1.602, 3.535, 12.331], [0.143, 0.702, 12.458], [-1.174, 5.004, 12.471], [0.219, 7.809, 12.483], [-4.128, 6.416, 12.486], [-2.602, 2.075, 12.559], [-5.573, 3.591, 12.556], [-2.654, 9.252, 12.579], [2.983, 6.446, 12.585], [-3.413, 11.441, 13.763], [-0.521, 10.036, 13.776], [-1.958, 7.128, 13.779], [-6.29, 5.709, 13.79], [-0.52, 2.835, 13.809], [2.346, 8.578, 13.82], [-3.392, 4.269, 13.825], [0.933, 5.684, 13.831], [-4.855, 8.557, 13.846], [0.197, 0.651, 15.048], [0.189, 7.866, 15.061], [-1.243, 4.98, 15.061], [1.637, 3.529, 15.066], [-5.565, 3.544, 15.066], [-4.121, 6.411, 15.069], [-2.676, 9.291, 15.075], [-2.683, 2.11, 15.082], [3.081, 6.408, 15.091], [-0.525, 10.018, 16.37], [2.356, 8.58, 16.373], [-3.399, 11.463, 16.364], [-1.96, 7.135, 16.365], [0.915, 5.694, 16.375], [-4.846, 8.569, 16.371], [-3.4, 4.263, 16.364], [-0.517, 2.82, 16.369], [-6.287, 5.701, 16.362], [-2.684, 9.299, 17.672], [0.193, 7.86, 17.674], [3.077, 6.42, 17.68], [-4.123, 6.418, 17.674], [-1.245, 4.98, 17.676], [1.634, 3.537, 17.683], [-5.564, 3.54, 17.67], [-2.686, 2.102, 17.677], [0.195, 0.66, 17.669], [-0.524, 10.019, 18.958], [2.357, 8.579, 18.96], [-3.402, 11.459, 18.958], [-1.964, 7.138, 18.957], [0.916, 5.698, 18.959], [-4.843, 8.577, 18.959], [-3.402, 4.26, 18.958], [-0.523, 2.82, 18.958], [-6.282, 5.7, 18.958], [-2.684, 9.3, 20.292], [0.197, 7.859, 20.29], [3.077, 6.419, 20.293], [-4.124, 6.419, 20.291], [-1.244, 4.979, 20.29], [1.638, 3.539, 20.292], [-5.562, 3.541, 20.29], [-2.683, 2.101, 20.292], [0.198, 0.661, 20.289], [-4.843, 8.58, 21.581], [-1.966, 7.139, 21.58], [0.913, 5.701, 21.581], [-6.282, 5.698, 21.573], [-3.405, 4.262, 21.582], [-0.526, 2.822, 21.576], [-3.406, 11.459, 21.574], [-0.527, 10.019, 21.575], [2.353, 8.578, 21.582], [-2.688, 9.301, 22.884], [0.196, 7.858, 22.879], [3.078, 6.422, 22.885], [-4.126, 6.415, 22.884], [-1.249, 4.982, 22.882], [1.644, 3.535, 22.879], [-5.564, 3.547, 22.88], [-2.684, 2.101, 22.875], [0.201, 0.656, 22.88]]}, "structure_relaxed_in_r2scan": {"lattice_angstrom": [[4.319, 8.638, 0.0], [-8.638, 4.319, 0.0], [-4.87, -2.234, 40.72]], "species": ["Si", "Si", "Si", "Si", "Si", "Si", "Si", "Si", "Si", "W", "W", "W", "W", "W", "W", "W", "W", "W", "Si", "Si", "Si", "Si", "Si", "Si", "Si", "As", "As", "As", "As", "In", "In", "In", "In", "In", "As", "As", "As", "As", "As", "In", "In", "In", "In", "In", "As", "As", "As", "As", "As", "In", "In", "In", "In", "In", "As", "As", "As", "As", "As", "In", "In", "In", "In", "In", "As", "As", "As", "As", "As", "In", "In", "In", "In", "In", "As", "As", "As", "As", "As", "In", "In", "In", "In", "In", "As", "As", "As", "As", "As", "In", "In", "In", "In", "In", "As", "As", "As", "As", "As", "In", "In", "In", "In", "In", "As", "As", "As", "Si", "Si", "Si", "Si", "Si", "Si", "Si", "Si", "W", "W", "W", "W", "W", "W", "W", "W", "W", "Si", "Si", "Si", "Si", "Si", "Si", "Si", "Si", "Si", "Si", "Si", "Si", "Si", "Si", "Si", "Si", "Si", "Si", "W", "W", "W", "W", "W", "W", "W", "W", "W", "Si", "Si", "Si", "Si", "Si", "Si", "Si", "Si", "Si", "Si", "Si", "Si", "Si", "Si", "Si", "Si", "Si", "Si", "W", "W", "W", "W", "W", "W", "W", "W", "W", "Si", "Si", "Si", "Si", "Si", "Si", "Si", "Si", "Si"], "cartesian_positions_angstrom": [[-4.294, 9.388, -16.584], [-0.001, 3.608, -16.568], [-7.177, 3.614, -16.584], [-4.297, 2.183, -16.535], [-1.433, 0.733, -16.57], [-2.86, 5.075, -16.56], [-1.414, 7.924, -16.551], [-5.746, 6.509, -16.561], [1.463, 6.504, -16.538], [-2.127, 10.075, -15.351], [-2.168, 2.924, -15.287], [-6.459, 8.654, -15.302], [-3.54, 7.226, -15.307], [-0.737, 5.769, -15.265], [0.718, 8.65, -15.25], [-5.016, 4.377, -15.227], [0.703, 1.458, -15.292], [-4.994, 11.524, -15.267], [-7.118, 3.628, -14.104], [-4.312, 9.315, -14.074], [-1.479, 0.751, -14.082], [0.076, 3.65, -14.037], [-4.353, 2.176, -13.907], [-5.737, 6.565, -14.004], [1.391, 6.432, -13.956], [-2.896, 5.108, -13.809], [-1.376, 7.826, -13.746], [0.323, 1.764, -12.586], [-4.28, 11.089, -12.532], [-2.449, 2.321, -11.748], [-1.611, 10.772, -11.561], [1.872, 6.573, -11.372], [-5.792, 6.518, -11.337], [-2.84, 6.59, -11.377], [-2.119, 8.711, -9.928], [-2.134, 4.368, -10.017], [2.177, 4.366, -9.936], [-6.317, 4.287, -9.965], [2.046, 8.811, -10.009], [-8.624, 4.351, -8.56], [-4.298, 8.764, -8.391], [-0.002, 4.278, -8.43], [0.002, 8.629, -8.351], [-4.229, 4.315, -8.36], [0.006, 10.797, -6.841], [-4.307, 6.532, -6.897], [-4.322, 10.902, -6.885], [0.001, 2.128, -6.905], [0.004, 6.442, -6.88], [2.16, 6.478, -5.344], [-2.16, 2.16, -5.344], [-2.16, 6.478, -5.344], [-2.16, 10.797, -5.344], [-6.478, 6.478, -5.344], [2.16, 8.638, -3.818], [-2.16, 4.319, -3.818], [-2.16, 8.638, -3.818], [-6.478, 4.319, -3.818], [2.16, 4.319, -3.818], [-4.319, 8.638, -2.29], [0.0, 0.0, -2.29], [0.0, 4.319, -2.29], [0.0, 8.638, -2.29], [-4.319, 4.319, -2.29], [-4.319, 10.797, -0.764], [0.0, 2.16, -0.764], [0.0, 6.478, -0.764], [-4.319, 2.16, -0.764], [-4.319, 6.478, -0.764], [-2.16, 6.478, 0.764], [-2.16, 10.797, 0.764], [-6.478, 6.478, 0.764], [2.16, 6.478, 0.764], [-2.16, 2.16, 0.764], [-2.16, 8.638, 2.29], [-6.478, 4.319, 2.29], [2.16, 4.319, 2.29], [2.16, 8.638, 2.29], [-2.16, 4.319, 2.29], [0.0, 4.319, 3.818], [0.0, 8.638, 3.818], [-4.319, 4.319, 3.818], [-4.319, 8.638, 3.818], [4.319, 8.638, 3.818], [0.0, 6.478, 5.344], [-4.319, 2.16, 5.344], [-4.319, 6.478, 5.344], [-4.319, 10.797, 5.344], [0.0, 2.16, 5.344], [-6.484, 6.537, 6.864], [2.201, 6.442, 6.885], [-2.175, 2.146, 6.881], [-2.172, 6.411, 6.848], [-2.154, 10.784, 6.951], [-6.318, 4.426, 8.434], [2.215, 8.618, 8.407], [-2.136, 4.29, 8.442], [-2.206, 8.505, 8.436], [2.128, 4.32, 8.498], [0.032, 7.997, 9.811], [0.116, 0.27, 9.841], [-4.363, 8.114, 10.054], [-0.049, 4.935, 9.99], [-4.181, 4.638, 10.14], [-3.852, 10.756, 11.008], [-0.19, 10.504, 11.055], [1.46, 3.513, 12.229], [0.088, 0.732, 12.438], [-1.173, 5.033, 12.439], [0.215, 7.81, 12.474], [-4.151, 6.445, 12.366], [-2.659, 2.07, 12.523], [-5.574, 3.612, 12.566], [-2.705, 9.262, 12.589], [3.02, 6.433, 12.567], [-3.436, 11.451, 13.756], [-0.55, 10.063, 13.761], [-1.972, 7.14, 13.71], [-6.308, 5.732, 13.723], [-0.548, 2.847, 13.765], [2.315, 8.585, 13.778], [-3.397, 4.288, 13.777], [0.936, 5.676, 13.8], [-4.869, 8.566, 13.83], [0.174, 0.669, 15.02], [0.174, 7.869, 15.033], [-1.244, 4.989, 15.028], [1.609, 3.538, 15.032], [-5.579, 3.566, 15.051], [-4.142, 6.419, 15.014], [-2.706, 9.305, 15.065], [-2.715, 2.125, 15.049], [3.077, 6.416, 15.071], [-0.539, 10.029, 16.358], [2.338, 8.59, 16.351], [-3.416, 11.474, 16.354], [-1.981, 7.145, 16.343], [0.907, 5.708, 16.354], [-4.856, 8.577, 16.356], [-3.417, 4.274, 16.343], [-0.539, 2.826, 16.348], [-6.294, 5.713, 16.34], [-2.696, 9.308, 17.657], [0.18, 7.868, 17.65], [3.063, 6.431, 17.66], [-4.134, 6.426, 17.644], [-1.26, 4.99, 17.641], [1.624, 3.545, 17.651], [-5.574, 3.551, 17.653], [-2.697, 2.109, 17.655], [0.184, 0.671, 17.647], [-0.538, 10.027, 18.936], [2.343, 8.587, 18.932], [-3.412, 11.468, 18.934], [-1.978, 7.146, 18.933], [0.903, 5.707, 18.932], [-4.853, 8.587, 18.937], [-3.417, 4.268, 18.933], [-0.535, 2.829, 18.931], [-6.293, 5.707, 18.932], [-2.692, 9.304, 20.272], [0.183, 7.865, 20.265], [3.065, 6.427, 20.271], [-4.134, 6.428, 20.27], [-1.257, 4.989, 20.266], [1.624, 3.548, 20.267], [-5.574, 3.55, 20.269], [-2.696, 2.109, 20.27], [0.186, 0.67, 20.268], [-4.851, 8.588, 21.562], [-1.976, 7.146, 21.548], [0.903, 5.708, 21.544], [-6.29, 5.705, 21.552], [-3.418, 4.27, 21.557], [-0.537, 2.826, 21.543], [-3.414, 11.465, 21.56], [-0.536, 10.028, 21.551], [2.346, 8.584, 21.554], [-2.698, 9.304, 22.857], [0.181, 7.865, 22.839], [3.065, 6.424, 22.856], [-4.137, 6.43, 22.862], [-1.258, 4.986, 22.849], [1.634, 3.547, 22.845], [-5.568, 3.544, 22.856], [-2.698, 2.109, 22.849], [0.19, 0.672, 22.849]]}}], "notes_on_the_results": {"notes": ["at electron barriers under 0.11 eV the Fermi level is inside r²SCAN's own conduction band, whose electrons may hold the barrier up", "the search could add or remove atoms at the chemical potentials given, as if from a reservoir, and the interface energy includes what that gained; had the two crystals been their only source, with pure elements left over, the same cells would give 2.28 J/m², or less if those elements reacted in turn"]}, "run_times": ["structure search with the learned potential PET-MAD, 5 runs (69 to 192 atoms): 417 to 1,061 s each on 16 vCPUs (AMD EPYC).", "r²SCAN relaxation in our DFT code (187 atoms): 373 s on 16 vCPUs (AMD EPYC).", "r²SCAN single point in our DFT code (187 atoms): 696 s on 60 vCPUs (AMD EPYC)."]}